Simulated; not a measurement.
{"formula": "CaPt2AuO6", "space_group": "Cmmm", "property": "optical response and colour of a metal", "method": {"name": "r²SCAN", "program": "dft", "known_error": "In our tests on 21 metals, its reflectance near 633 nm missed the measured one by 4 percentage points in the median, but by 19 to 28 in copper, TiN and AuAl₂, and in an earlier test by 38 in VN."}, "notes": ["The spectrum is that of independent particles, without local fields or spin–orbit coupling. The free electrons' damping isn't calculated, but taken as 0.1 eV. The transitions between bands are smeared by 0.1 eV, and their lifetimes, which would smooth peaks and dips, are left out.", "A reflectance is a flat surface's at normal incidence, and the colour is that of its mirror reflection in daylight. They and ε are means over polarisations. The film is free-standing and has that mean ε, and the sunlight is AM1.5G. The sphere is far smaller than the wavelength, and a value for a range is a mean over photon energy.", "The lowest plasmon is taken as the first energy at which ε₁ rises through zero with an ε₂ under 2, or under 5 if that zero is sharp. The strongest peak of energy loss can lie far higher."], "values": {"unscreened_plasma_energy_of_free_electrons_eV": 2.39, "least_unscreened_plasma_energy_over_polarisations_eV": 1.2, "polarisation_of_plasmon_and_onset": "along c", "lowest_plasmon_eV": 1.09, "interband_onset_eV": null, "width_of_clear_window_above_plasmon_eV": 0.38, "reflectance_percent": {"450 nm": 29, "550 nm": 25, "633 nm": 25, "650 nm": 24}, "permittivity_at_633_nm": {"ε1": 8.1, "ε2": 2.7}, "interband_ε2": {"0.5 eV": 5.4, "0.75 eV": 2.4, "1 eV": 0.45, "1.25 eV": 0.72, "1.5 eV": 0.97, "2 eV": 2.8, "3 eV": 5.4, "5 eV": 7.2}, "colour_CIELAB": {"L*": 58, "a*": 0, "b*": -5, "C*": 5}, "sunlight_absorbed_by_an_opaque_piece_percent": 72, "daylight_through_a_10_nm_film_percent": 65, "width_of_hyperbolic_range_eV": 0.16, "absorption_of_a_small_sphere_in_water_um2_per_um3": {"400 to 700 nm": 6.7, "700 to 1350 nm": 4.8}, "mean_interband_ε2_from_800_to_2500_nm": 1.7}, "structure": {"cell": {"a": 7.213, "b": 10.245, "c": 3.334}, "sites": [["Ca", "2a", 0, 0, 0], ["Pt", "4f", 0.25, 0.25, 0.5], ["Au", "2b", 0.5, 0, 0], ["O", "4j", 0, 0.1605, 0.5], ["O", "8p", 0.2056, 0.3661, 0]], "relaxed_in": "r²SCAN", "starting_structure": "a calculated one, made by putting other elements into a structure from the Materials Project or the Crystallography Open Database and relaxing it with the learned potential PET-OMat"}, "ground_state": {"method": "r²SCAN", "program": "dft", "energy_above_hull_meV_per_atom": 58, "magnetic_order": "none"}, "notes_on_the_results": {"notes": ["The free electrons' plasma energy is 2.39 eV (1.2 along a, 2.4 along b and 3.1 along c). The plasmon is given for light polarised along c, where the crystal conducts best. With the transitions between bands, the lowest plasmon lies at 1.09 eV, where that polarisation's ε₁ rises through zero and ε₂, with the free electrons' part, is 1.2. By axis, the lowest plasmons are: 7.43 eV (a zero at 0.30 eV is too damped) along a, 0.98 eV along b and 1.09 eV along c.", "Up to 8 eV, the mean ε₂ of the transitions between bands has a local peak of 9.1 at 3.8 eV. For light polarised along c, the ε₂ of the transitions between bands is already over 1 at 0.3 eV, the lowest energy that is looked at, so no onset is given. But it falls under 1 higher up. Counting only energies below 5 eV, it stays there longest from 0.66 eV, and that stretch ends at 1.47 eV. It stays under 1 from the plasmon up to 1.47 eV, which is a clear window of 0.38 eV.", "At 633 nm, depending on the polarisation, it reflects 28% along a, 25% along b and 20% along c, a contrast of 8 points.", "Between 0.5 and 5 eV, a small sphere of it in water absorbs with its most prominent peak at 0.85 eV, where its cross-section for each volume is 32 μm² per μm³ and ε is −3.4 + 1.3i for the polarisation that absorbs most. By 5 eV that cross-section has risen further, to 45. The sphere's plasmon needs ε₁ near −3.5 and a small ε₂.", "From 0.85 eV to 1.01 eV the crystal is hyperbolic: ε₁ is negative for one polarisation and positive for another, and in both larger in size than ε₂. The loss matters least at 0.89 eV, where ε is 3.3 + 1.2i along a, −2.2 + 1.1i along b and −4.5 + 1.6i along c. Its lower end is set by the positive ε₁, and just beyond it ε is 1.8 + 1.9i along a. Its upper end is set by the negative ε₁, and just beyond it ε is −1.3 + 1.3i along c."]}, "run_times": {"this_property": ["r²SCAN single point with independent-particle optics (10 atoms, 480 k-points, 240-point k-mesh for the optics, 107 bands, k·p interpolation between the k-points): 59 s on 4 vCPUs (AMD EPYC)."]}}